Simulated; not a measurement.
{"property": "capture of carriers at a defect's level", "host": "wurtzite GaN", "formula": "GaN", "space_group": "P6_3mc", "defect": "Li on a site of Ga next to Mg on a site of Ga", "symbol": "Li_Ga–Mg_Ga", "level": "(-1/-2)", "series": ["Capture at the levels of Li_Ga–Mg_Ga in wurtzite GaN", "Capture at the (-1/-2) level of Li_Ga in wurtzite GaN, alone and with a neighbouring defect", "Capture at the (-1/-2) level of Mg_Ga in wurtzite GaN, alone and with a neighbouring defect"], "method": "Every value is calculated by DFT, and not measured, in our plane-wave PAW DFT code. Each is under its method's name: the screened hybrid HSE06; DD-r²SCAN, which is r²SCAN with a share of 1/ε∞ = 0.184 of unscreened exact exchange; the middle-range hybrid HISS; or plain r²SCAN, whose gap is too narrow. The cell has 156 sites, on r²SCAN's lattice, with one mean-value k-point and smooth cutoffs centred on 480 eV (HSE06 and HISS) and 510 eV (DD-r²SCAN and r²SCAN). Each charge's start came from a search of many sites, shapes and spins in r²SCAN and HSE06, on an earlier build, or from further HSE06 relaxations that bettered it. HSE06 relaxed those starts. To find two states that a downhill path joins, one charge's structure is then given the other charge and relaxed. Each method relaxed both states at those spins, and followed each along the line through the minima, with closed shells kept unpolarised. Lower electronic states were searched for at both minima's structures, and not at the other points. The points take a looser SCF tolerance than the default, which moved a test's energy by under 0.2 meV. Where the carrier leaves its orbital on the defect, the difference of the two curves is extended as a straight line. Levels have Kumagai and Oba's correction (Phys. Rev. B 89, 195205), and count from that method's own band edges. The ions beyond the cell are added, as a second vibration that a point charge displaces, to the relaxation energies, Huang–Rhys factors, light, barriers and cross-sections. Cross-sections follow Alkauskas, Yan and Van de Walle (Phys. Rev. B 90, 075202), on each method's anharmonic curves. All take HSE06's electron–phonon coupling with the bands within 26 meV of the edge, uncorrected for the cell's charge, and a point charge's Sommerfeld factor at HSE06's harmonic mean mass. That analysis is by our own code. There is no spin–orbit coupling, dispersion term, vibrational entropy or narrowing of the gap by vibrations.", "lab_check": {"result": "This kind missed most of the marks that were set before it was compared with measurements. Only its levels passed. The figures are HSE06's, mostly for Si, Ge and GaN, and no gate oxide or silicon nitride was checked.", "levels": "Passed in HSE06 and DD-r²SCAN, and missed in the other two. 55 of 57 were found, and missed by 0.13 eV on average (10% of the gap), and by up to 0.67. DD-r²SCAN's missed by 0.13, HISS's by 0.18 and r²SCAN's by 0.28. Differences within a host missed by 0.14 eV, which is 90% of their mean size, though those over 0.2 eV had the right sign in 93% of pairs. The only three in oxides (Ga₂O₃ and ZnO) were all about 0.4 eV too shallow (34 to 71% of their depth). HSE06's gaps of GaN and AlN are 8% too narrow, and the other hybrids' 5 to 16% too wide. Oxides' gaps may be further off.", "relaxation_energies": "Missed. 20 were too large by 0.17 eV on average (53% of the measured mean), as an offset and not a factor, and the other hybrids' were larger still. In GaN about 0.07 eV of that comes from how the measured ones are defined. Changes within a host were good to 28%, and those over 0.1 eV had the right sign in 96% of pairs. Ten phonon energies were 37% too low, largely as they leave out the ions beyond the cell.", "light": "Missed. All 16 energies were too low, by 0.45 eV on average (17%; DD-r²SCAN's missed by 12% and HISS's by 11%) and by up to 1.3 in ZnO, though changes over 0.2 eV within a host all had the right sign. Ten widths in GaN were within 11% on average, but their order was unreliable.", "cross_sections": "Missed badly. 30 of 44 got a value. The 16 that release under three times their relaxation energy were off by a median factor of 10, and by up to 10⁵. The other 14 were off by a median factor of about 6,000, and by up to 10¹⁰ or more, nearly all too low, as were all 7 at attractive centres.", "barriers": "Missed. The cross-sections' own had a value for only 11, which missed by 0.02 eV on average, or as much as their size. Of the 16 classical barriers on the curves, 8 were under 0.1 eV, and the rest were 0.12 to 2.3 eV. So a high barrier or a small cross-section here doesn't show that the real capture is slow."}, "known_error": "A random sample, of 69 levels of 25 defects, was repeated in HSE06 in a cell about twice as large, at one k-point. In gaps over 2 eV the levels moved by 0.3% of the gap on average, the relaxation energies by 1.5% of their mean and the barriers by 5% of theirs. In narrower gaps those were 1.3%, 7% and 27%, the last mostly in a few cases. Cross-sections typically moved under twofold, but at worst by over 10⁵ (in Ge). By the later, fuller set of those repeats, about one in nine distances between the minima, and one in seven Huang–Rhys factors, moved by 10% or more. Searching 26 crossings in all coordinates changed their barriers by about 20% of their mean, and lowered 5 by over 0.1 eV. In a small cell, VASP's HSE06 repeated 172 sums of the two relaxation energies to 0.3% of their mean in the wider gaps, and to 0.5% in the narrower. In one more it ended in another electronic state, and was 55% higher. A barrier that rests on an extended curve is rough. Searching 61 defects again, with three times the random moves, found a lower state at 7 of their 183 stable charges (4%).", "definitions": "Q is the mass-weighted distance along the straight line from the higher charge's minimum (x = 0) to the lower's (x = 1). A charge's relaxation energy is its energy at the other's structure above its own minimum. Its phonon energy is from the cell's curvature along Q about that minimum, and its Huang–Rhys factor counts the phonons in its relaxation. A barrier on the curves is the least classical energy at which the two states meet, with the carrier at its band's edge. Tunnelling or a crossing off the line can make a real activation energy far lower, and a repulsive centre's field adds to it. Marcus's is (released − λ)²/4λ, for the mean relaxation energy λ, where the two are within twofold. A capture is inverted if it releases more than the final charge's relaxation energy. Light's energies are vertical ones, between the level and that band's edge. They're given where they lie in the gap and both charges keep the carrier on the defect, and don't show that it glows. A width is at half height, for a Gaussian. It takes one vibration along the line for all those in the cell, and so is narrower than they would give wherever soft and stiff ones both take part. A cross-section is for direct capture by many phonons alone, into one final structure, and is the coefficient over √(3kT/m), with the density-of-states mass. It leaves out capture through excited or hydrogen-like states, other vibrations, Auger capture and light, so a real one can be far larger. The carrier is taken to be in its band, though many oxides trap holes by themselves. A host's atom between the sites, with an empty site beside it, has sometimes just swung aside by about 1 Å, with its bonds whole. A small v is a vacancy.", "notes_with_values_in_HSE06_unless_they_name_another_method": ["Some of these results are doubtful; see the notes after them."], "band_gap_eV": {"HSE06": 3.21, "DD-r²SCAN": 3.69, "HISS": 4.06, "r²SCAN": 2.36}, "level_above_valence_band_eV": {"HSE06": 0.99, "DD-r²SCAN": 1.28, "HISS": 1.41, "r²SCAN": 0.57}, "distance_between_the_minima_u½Å": {"HSE06": 1.81, "DD-r²SCAN": 1.86, "HISS": 1.96, "r²SCAN": 0.75}, "longest_move_of_an_atom_Å": {"HSE06": 0.17, "DD-r²SCAN": 0.17, "HISS": 0.2, "r²SCAN": 0.07}, "part_of_each_relaxation_energy_from_ions_beyond_the_cell_eV": 0.14, "states": [{"charge": -1, "net_spin_μB": 2, "structure_in_HSE06": "One Mg lies on a 4-fold site of Ga, with 4 N at 2.02 to 2.05 Å. One Li lies on a 4-fold site of Ga, with 4 N at 1.93 to 2.28 Å. Those two atoms are 3.32 Å apart.", "relaxation_is_a_rough_one_from_an_extended_curve_in": "HSE06 and DD-r²SCAN", "relaxation_energy_eV": {"HSE06": 0.56, "DD-r²SCAN": 0.64, "HISS": 0.79, "r²SCAN": 0.2}, "phonon_energy_meV": {"HSE06": 35, "DD-r²SCAN": 36, "HISS": 37, "r²SCAN": 30}, "Huang_Rhys_factor": {"HSE06": 13.0, "DD-r²SCAN": 16.0, "HISS": 19.0, "r²SCAN": 3.5}}, {"charge": -2, "net_spin_μB": 1, "structure_in_HSE06": "One Mg lies on a 4-fold site of Ga, with 4 N at 2.02 to 2.07 Å. One Li lies on a 4-fold site of Ga, with 4 N at 1.97 to 2.34 Å. Those two atoms are 3.30 Å apart.", "relaxation_energy_eV": {"HSE06": 0.75, "DD-r²SCAN": 0.79, "HISS": 0.9, "r²SCAN": 0.25}, "phonon_energy_meV": {"HSE06": 42, "DD-r²SCAN": 42, "HISS": 43, "r²SCAN": 40}, "Huang_Rhys_factor": {"HSE06": 16.0, "DD-r²SCAN": 17.0, "HISS": 19.0, "r²SCAN": 4.2}}], "electron_capture": {"reaction": "Li_Ga–Mg_Ga(-1) + e⁻ → Li_Ga–Mg_Ga(-2)", "centre": "repulsive", "energy_released_eV": {"HSE06": 2.22, "DD-r²SCAN": 2.41, "HISS": 2.65, "r²SCAN": 1.79}, "barrier_rests_on_an_extended_curve_in": "HSE06, DD-r²SCAN, HISS and r²SCAN", "Marcus's_barrier_eV": {"HSE06": 0.94, "DD-r²SCAN": 0.99, "HISS": 0.96, "r²SCAN": "over 2.5"}, "emitted_light_eV": {"HSE06": 1.47, "DD-r²SCAN": 1.61, "HISS": 1.75, "r²SCAN": 1.54}, "its_width_at_0_K_eV": {"HSE06": 0.45, "DD-r²SCAN": 0.46, "HISS": 0.49, "r²SCAN": 0.32}, "absorbed_light_that_frees_the_carrier_eV": {"HISS": 3.44, "r²SCAN": 1.99}, "doubts_on_the_cross_section": "The coupling along the line is very weak, as it is where symmetry forbids it, so other vibrations, or a band just past the edge, may carry the capture.", "direct_multiphonon_cross_section_at_300_K_cm²": {"HSE06": "under 1e-24", "DD-r²SCAN": "under 1e-24", "HISS": "under 1e-24", "r²SCAN": "under 1e-24"}, "in_HSE06": {"coupling_eV_per_u½Å": 0.0013, "coupling_taken_at": "Li_Ga–Mg_Ga(-1)", "Sommerfeld_factor_at_300_K": 0.034}}, "hole_capture": {"reaction": "Li_Ga–Mg_Ga(-2) + h⁺ → Li_Ga–Mg_Ga(-1)", "centre": "attractive", "energy_released_eV": {"HSE06": 0.99, "DD-r²SCAN": 1.28, "HISS": 1.41, "r²SCAN": 0.57}, "barrier_rests_on_an_extended_curve_in": "HSE06, DD-r²SCAN, HISS and r²SCAN", "Marcus's_barrier_eV": {"HSE06": 0.04, "DD-r²SCAN": 0.11, "HISS": 0.09, "r²SCAN": 0.13}, "emitted_light_eV": {"HISS": 0.62, "r²SCAN": 0.37}, "its_width_at_0_K_eV": {"HISS": 0.43, "r²SCAN": 0.28}, "absorbed_light_that_frees_the_carrier_eV": {"HSE06": 1.74, "DD-r²SCAN": 2.08, "HISS": 2.31, "r²SCAN": 0.82}, "doubts_on_the_cross_section": "A value over 3.2e-14 cm² passes what s-wave scattering allows at 300 K, so it only shows that the capture is very fast.", "direct_multiphonon_cross_section_at_300_K_cm²": {"HSE06": 1.8e-13, "DD-r²SCAN": 2.9e-14, "HISS": 6.3e-14, "r²SCAN": 3e-14}, "its_range_among_the_hybrids_in_decades": 0.8, "in_HSE06": {"coupling_eV_per_u½Å": 0.08, "coupling_taken_at": "Li_Ga–Mg_Ga(-1)", "Sommerfeld_factor_at_300_K": 23.0, "coefficient_at_300_K_cm³_per_s": 1.8e-06, "cross_section_cm²": {"150 K": 2.5e-13, "450 K": 1.7e-13}, "its_activation_energy_near_300_K_eV": -0.01}}, "agreement_between_methods": {"the_level_lies": {"in the gap's lower half": "HSE06, DD-r²SCAN, HISS and r²SCAN"}, "the_lower_barrier_on_the_curves_is": {"the hole's": "HSE06, DD-r²SCAN, HISS and r²SCAN"}, "the_electron's_capture_is": {"inverted": "HSE06, DD-r²SCAN, HISS and r²SCAN"}, "the_hole's_capture_is": {"inverted": "HSE06, DD-r²SCAN, HISS and r²SCAN"}, "range_of_λ_among_the_hybrids_as_percent_of_its_mean": 26}, "atoms_in_HSE06": {"orbital_that_takes_the_carrier": "By Löwdin's projections at x = 0.5 and one k-point, which can make like atoms differ, it has 60% on N7 (mostly p), 6% on N8 (mostly p) and 5% on N9 (mostly p), and 5% on the half of the atoms that is furthest from the defect.", "bonds_and_near_distances_that_change_most_Å_from_-1_to_-2": ["N7–Li1 2.276 → 1.972", "N5–Li1 2.193 → 2.341", "N7–Ga1 1.960 → 1.892", "N7–Ga2 1.959 → 1.893", "Ga3–N7 1.957 → 1.896", "N1–Li1 1.930 → 1.980"], "columns": "atom | place at x = 0, in Å from the defect's middle | move to x = 1, in Å | moments at x = 0 and 1, in μB | Bader charges likewise", "nearest_atoms": ["Mg1 | -0.87 0.50 1.32 | 0.01 0.00 -0.03 | 0.03 0.02 | 1.69 1.69", "Li1 | 0.87 -0.50 -1.32 | -0.11 0.07 -0.10 | 0.05 0.02 | 0.88 0.87", "N1 | 0.76 -2.35 -1.88 | 0.01 -0.01 0.00 | 0.04 0.02 | -1.74 -1.74", "N2 | 2.42 0.52 -1.88 | 0.02 -0.01 0.00 | 0.04 0.02 | -1.74 -1.74", "N3 | -2.50 -0.50 0.69 | -0.01 0.00 -0.01 | 0.00 0.00 | -1.81 -1.82", "N4 | -0.81 2.42 0.69 | -0.01 0.00 -0.01 | 0.00 0.00 | -1.81 -1.81", "N5 | 0.86 -0.49 0.88 | 0.00 0.00 0.04 | 0.72 0.72 | -1.39 -1.37", "N6 | -0.81 0.47 3.37 | 0.00 0.00 -0.01 | 0.04 0.03 | -1.79 -1.79", "N7 | -1.02 0.59 -1.94 | 0.12 -0.07 0.07 | 0.70 0.01 | -1.30 -1.75", "Ga1 | -2.48 -0.50 -1.21 | 0.07 0.06 -0.03 | 0.02 0.00 | 1.68 1.68", "Ga2 | -0.80 2.40 -1.21 | -0.02 -0.09 -0.03 | 0.02 0.00 | 1.68 1.68", "Ga3 | -0.81 0.47 -3.88 | -0.01 0.00 0.11 | 0.02 0.00 | 1.68 1.67", "N8 | -4.02 0.48 -1.89 | -0.02 0.00 0.01 | 0.04 0.00 | -1.68 -1.70", "N9 | -2.42 3.25 -1.89 | -0.01 0.01 0.01 | 0.04 0.00 | -1.68 -1.70"]}, "curves_in_HSE06": {"columns": "x | Q in u½Å | the cell's energy in eV above its own minimum, of Li_Ga–Mg_Ga(-1) | of Li_Ga–Mg_Ga(-2). Brackets mark a point that the curve leaves out, as one charge's electrons are changing their state there or before it, and a dash one that wasn't obtained.", "points": ["-2.36 | -4.27 | 2.588 | –", "-1.72 | -3.11 | 1.393 | –", "-1.12 | -2.03 | 0.599 | –", "-0.55 | -1.00 | 0.146 | (1.078)", "0.00 | 0.00 | 0.000 | 0.607", "0.25 | 0.45 | 0.029 | 0.353", "0.50 | 0.90 | 0.112 | 0.162", "0.75 | 1.36 | 0.237 | 0.042", "1.00 | 1.81 | (0.354) | 0.000", "1.46 | 2.64 | (0.554) | 0.157", "1.89 | 3.42 | (1.018) | 0.628", "2.29 | 4.15 | – | 1.436", "2.68 | 4.85 | – | 2.647"]}, "host_crystal": {"primitive_cell_Å": ["3.1839 0.0000 0.0000", "-1.5920 2.7574 0.0000", "0.0000 0.0000 5.1846"], "supercell_matrix": [[3, -1, 1], [-2, -3, 2], [1, -2, -2]], "nearest_image_Å": 12.6, "means_over_directions_in_r²SCAN": {"optical_permittivity": 5.43, "static_permittivity": 9.95, "mean_longitudinal_optical_phonon_meV": 91}, "masses_of_one_band_and_valley_in_HSE06": {"electron": {"density_of_states": 0.2, "harmonic_mean": 0.2}, "hole": {"density_of_states": 1.4, "harmonic_mean": 0.51}}}, "notes_on_the_results": {"notes_with_values_in_HSE06_unless_they_name_another_method": ["In the search for starts this pair at -2 lay above its separated parts at every Fermi level, so there it isn't bound, and would last only while they can't move."]}, "run_times": ["HSE06 relaxation and search for lower electronic states in our DFT code, 3 runs (156 atoms): 27 to 36 s each on one H100.", "HSE06 in our DFT code: both charges' relaxations, the points of both curves, and the searches for lower electronic states (156 atoms): 200 s on one H100.", "HSE06 relaxation of the perfect supercell, and band edges in the primitive cell, in our DFT code (156 atoms): 19 s on one H200.", "HSE06 electron–phonon couplings with the band edges in our DFT code (156 atoms): 165 s on one H100.", "DD-r²SCAN in our DFT code: both charges' relaxations, the points of both curves, and the searches for lower electronic states (156 atoms): 253 s on one H100.", "DD-r²SCAN relaxation of the perfect supercell, and band edges in the primitive cell, in our DFT code (156 atoms): 17 s on one H200.", "HISS in our DFT code: both charges' relaxations, the points of both curves, and the searches for lower electronic states (156 atoms): 384 s on one H100.", "HISS relaxation of the perfect supercell, and band edges in the primitive cell, in our DFT code (156 atoms): 28 s on one H200.", "r²SCAN in our DFT code: both charges' relaxations, the points of both curves, and the searches for lower electronic states (156 atoms): 1,293 s on 32 vCPUs (AMD EPYC 9755).", "r²SCAN relaxation of the perfect supercell, and band edges in the primitive cell, in our DFT code (156 atoms): 12 s on one H200."]}